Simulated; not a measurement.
{"material": "amorphous Ga₀.₈Hf₀.₂O₁.₃₇N₀.₁₅ on GaN", "family": "amorphous insulators on GaN and silicon carbide", "design": {"channel": "GaN", "host": "Ga", "guest": "Hf", "share": 0.2, "nitrogen": 0.1}, "what": "one periodic stack of amorphous Ga₀.₈Hf₀.₂O₁.₃₇N₀.₁₅ and GaN(0001), with two interfaces", "formula": "Ga160Hf10H18N128O77", "method": "Quenched from the melt with the learned potential PET-MAD, and partly relaxed in r²SCAN with the channel's inner planes held. The barriers use this stack's line-up, HSE06 edges for the channel, and dielectric-dependent PBE0 edges for the vibrating glass. The channel is two mirrored halves, whose backs are capped with hydrogen and face each other across a gap.", "check_against_measurements": {"summary": "Barriers for holes were compared with 18 photoemission values from three groups, mostly of simple oxides on GaN. A change of insulator within one group's values was 0.63 eV off, against 1.03 eV for predicting no change, but among the metal oxides alone it was hardly better than predicting no change. Barriers for electrons failed the same check (1.6 eV off, no better than no change), and oxynitrides, the interface's own dipole and the other properties are unchecked.", "properties": {"barrier for holes": {"bar": "missed, with an error in a change of 0.63 eV, where 0.5 was allowed and predicting no change gives 1.03", "least_change_taken_as_resolved": "0.65 eV"}}, "failed": {"barrier for electrons": "an error in a change of 1.63 eV, against a bar of 0.50 and 1.60 for predicting no change"}}, "known_limit": "Against 12 measured cases on GaN and SiC, ten of this method's conduction edges were within about 0.8 eV, as often high as low. MgO's was about 3 eV too low, and that of an oxide of Al and Ti 1.5 eV too high. So a change in the barrier for electrons between insulators was no better than predicting none.", "caveats": ["By our own rule, a cell is partly crystallised if its cations' strongest Bragg peak is over half a perfect crystal's. Glassy ones have 0.15 to 0.4 of it, and some lie between.", "The hybrid's gaps of these glasses can miss those of real films by about 2 eV either way. Silica's is 9.9 eV against a measured 8.9 (Afanas'ev and Stesmans, 2000), and MgO's barriers on GaN are 2.3 eV for holes and 0.1 for electrons, against a measured 1.2 and 2.8 (Supardan and colleagues, 2019)."], "against_photoemission": "This very pair wasn't compared. In the check's Ga₂O₃ on GaN, the insulator's conduction edge over the channel's valence edge is 0.38 eV below one group's measured value, and the barrier for holes is within 0.1 eV of one group's measured value. Nitrogen moves the valence edge, and this design may miss by another amount.", "quench_ps": 13.8, "partly_crystallised": false, "strongest_bragg_peak_of_the_cations": 0.195, "barriers_ev": {"electrons": 0.554, "holes": 0.797}, "r2scan_gap_at_one_k_point_ev": 2.117, "largest_force_left_ev_angstrom": 0.099, "structure_from_learned_potential": {"lattice_angstrom": [[9.567, 5.524, 0.0], [-9.567, 5.524, 0.0], [0.0, 0.0, 47.911]], "sites_fractional": [["Ga", 0.9995, 0.5024, 0.5844], ["Ga", 0.1668, 0.8332, 0.5829], ["Ga", 0.006, 0.0086, 0.5861], ["Ga", 0.1708, 0.342, 0.5864], ["Ga", 0.3364, 0.6692, 0.5837], ["Ga", 0.3351, 0.1651, 0.5859], ["Ga", 0.5007, 0.4984, 0.5859], ["Ga", 0.6696, 0.8345, 0.5833], ["Ga", 0.5022, 0.004, 0.5842], ["Ga", 0.6692, 0.3363, 0.5851], ["Ga", 0.8335, 0.6716, 0.5859], ["Ga", 0.8379, 0.1705, 0.5866], ["N", 0.1681, 0.6666, 0.5713], ["N", 0.3347, 1.0, 0.5712], ["N", 0.1714, 0.1745, 0.5726], ["N", 0.3379, 0.5029, 0.5719], ["N", 0.5032, 0.8375, 0.5716], ["N", 0.5014, 0.3323, 0.5721], ["N", 0.6657, 0.6652, 0.572], ["N", 0.8371, 0.0042, 0.5727], ["N", 0.6715, 0.1704, 0.5725], ["N", 0.8331, 0.5052, 0.572], ["N", 0.9987, 0.8378, 0.5721], ["N", 0.003, 0.3366, 0.5723], ["Ga", 0.1667, 0.6663, 0.5308], ["Ga", 0.3337, 0.0006, 0.5309], ["Ga", 0.1675, 0.168, 0.5318], ["Ga", 0.3339, 0.4996, 0.5313], ["Ga", 0.5002, 0.8339, 0.5309], ["Ga", 0.5, 0.333, 0.5315], ["Ga", 0.6663, 0.6656, 0.5313], ["Ga", 0.8346, 0.0014, 0.5316], ["Ga", 0.6679, 0.1675, 0.5315], ["Ga", 0.833, 0.5008, 0.5313], ["Ga", 0.999, 0.8339, 0.5313], ["Ga", 0.0007, 0.3335, 0.5316], ["N", 0.0, 0.5, 0.518], ["N", 0.1667, 0.8333, 0.518], ["N", 0.0, 0.0, 0.518], ["N", 0.1667, 0.3333, 0.518], ["N", 0.3333, 0.6667, 0.518], ["N", 0.3333, 0.1667, 0.518], ["N", 0.5, 0.5, 0.518], ["N", 0.6667, 0.8333, 0.518], ["N", 0.5, 0.0, 0.518], ["N", 0.6667, 0.3333, 0.518], ["N", 0.8333, 0.6667, 0.518], ["N", 0.8333, 0.1667, 0.518], ["Ga", 0.0, 0.5, 0.4772], ["Ga", 0.1667, 0.8333, 0.4772], ["Ga", 0.0, 0.0, 0.4772], ["Ga", 0.1667, 0.3333, 0.4772], ["Ga", 0.3333, 0.6667, 0.4772], ["Ga", 0.3333, 0.1667, 0.4772], ["Ga", 0.5, 0.5, 0.4772], ["Ga", 0.6667, 0.8333, 0.4772], ["Ga", 0.5, 0.0, 0.4772], ["Ga", 0.6667, 0.3333, 0.4772], ["Ga", 0.8333, 0.6667, 0.4772], ["Ga", 0.8333, 0.1667, 0.4772], ["N", 0.1667, 0.6667, 0.4638], ["N", 0.3333, 1.0, 0.4638], ["N", 0.1667, 0.1667, 0.4638], ["N", 0.3333, 0.5, 0.4638], ["N", 0.5, 0.8333, 0.4638], ["N", 0.5, 0.3333, 0.4638], ["N", 0.6667, 0.6667, 0.4638], ["N", 0.8333, 1.0, 0.4638], ["N", 0.6667, 0.1667, 0.4638], ["N", 0.8333, 0.5, 0.4638], ["N", 0.0, 0.8333, 0.4638], ["N", 1.0, 0.3333, 0.4638], ["Ga", 0.1667, 0.6667, 0.423], ["Ga", 0.3333, 1.0, 0.423], ["Ga", 0.1667, 0.1667, 0.423], ["Ga", 0.3333, 0.5, 0.423], ["Ga", 0.5, 0.8333, 0.423], ["Ga", 0.5, 0.3333, 0.423], ["Ga", 0.6667, 0.6667, 0.423], ["Ga", 0.8333, 1.0, 0.423], ["Ga", 0.6667, 0.1667, 0.423], ["Ga", 0.8333, 0.5, 0.423], ["Ga", 0.0, 0.8333, 0.423], ["Ga", 1.0, 0.3333, 0.423], ["N", 0.0, 0.5, 0.4096], ["N", 0.1667, 0.8333, 0.4096], ["N", 0.0, 0.0, 0.4096], ["N", 0.1667, 0.3333, 0.4096], ["N", 0.3333, 0.6667, 0.4096], ["N", 0.3333, 0.1667, 0.4096], ["N", 0.5, 0.5, 0.4096], ["N", 0.6667, 0.8333, 0.4096], ["N", 0.5, 0.0, 0.4096], ["N", 0.6667, 0.3333, 0.4096], ["N", 0.8333, 0.6667, 0.4096], ["N", 0.8333, 0.1667, 0.4096], ["Ga", 0.0, 0.5, 0.3688], ["Ga", 0.1667, 0.8333, 0.3688], ["Ga", 0.0, 0.0, 0.3688], ["Ga", 0.1667, 0.3333, 0.3688], ["Ga", 0.3333, 0.6667, 0.3688], ["Ga", 0.3333, 0.1667, 0.3688], ["Ga", 0.5, 0.5, 0.3688], ["Ga", 0.6667, 0.8333, 0.3688], ["Ga", 0.5, 0.0, 0.3688], ["Ga", 0.6667, 0.3333, 0.3688], ["Ga", 0.8333, 0.6667, 0.3688], ["Ga", 0.8333, 0.1667, 0.3688], ["N", 0.1667, 0.6667, 0.3554], ["N", 0.3333, 1.0, 0.3554], ["N", 0.1667, 0.1667, 0.3554], ["N", 0.3333, 0.5, 0.3554], ["N", 0.5, 0.8333, 0.3554], ["N", 0.5, 0.3333, 0.3554], ["N", 0.6667, 0.6667, 0.3554], ["N", 0.8333, 1.0, 0.3554], ["N", 0.6667, 0.1667, 0.3554], ["N", 0.8333, 0.5, 0.3554], ["N", 0.0, 0.8333, 0.3554], ["N", 1.0, 0.3333, 0.3554], ["H", 0.3333, 1.0, 0.3341], ["H", 0.1667, 0.1667, 0.3341], ["H", 0.3333, 0.5, 0.3341], ["H", 0.5, 0.8333, 0.3341], ["H", 0.6667, 0.6667, 0.3341], ["H", 0.6667, 0.1667, 0.3341], ["H", 0.8333, 0.5, 0.3341], ["H", 0.0, 0.8333, 0.3341], ["H", 1.0, 0.3333, 0.3341], ["Ga", 0.0005, 0.497, 0.0011], ["Ga", 0.1703, 0.8348, 0.0027], ["Ga", 0.9939, 0.9989, 0.9993], ["Ga", 0.1691, 0.3346, 0.9985], ["Ga", 0.3331, 0.6673, 0.0], ["Ga", 0.326, 0.162, 0.9992], ["Ga", 0.5017, 0.499, 0.9976], ["Ga", 0.6598, 0.8296, 0.9993], ["Ga", 0.4965, 0.9983, 0.0017], ["Ga", 0.6666, 0.3305, 0.0001], ["Ga", 0.8263, 0.6605, 0.0015], ["Ga", 0.8316, 0.1613, 0.0005], ["N", 0.1672, 0.6656, 0.0144], ["N", 0.3329, 0.0023, 0.0145], ["N", 0.1608, 0.1651, 0.0131], ["N", 0.3359, 0.5013, 0.0128], ["N", 0.4969, 0.8324, 0.0139], ["N", 0.4976, 0.3301, 0.0121], ["N", 0.6632, 0.6652, 0.0134], ["N", 0.8273, 0.9934, 0.0137], ["N", 0.6654, 0.1648, 0.0136], ["N", 0.8323, 0.4957, 0.0141], ["N", 0.9976, 0.8316, 0.0124], ["N", 0.9993, 0.3292, 0.0128], ["Ga", 0.1673, 0.6663, 0.0547], ["Ga", 0.3338, 0.0013, 0.0548], ["Ga", 0.1659, 0.1668, 0.0537], ["Ga", 0.3341, 0.5002, 0.0535], ["Ga", 0.4998, 0.8329, 0.0544], ["Ga", 0.4995, 0.3333, 0.0533], ["Ga", 0.6654, 0.6662, 0.054], ["Ga", 0.8325, 0.9988, 0.0541], ["Ga", 0.6669, 0.1669, 0.0543], ["Ga", 0.8332, 0.4991, 0.0545], ["Ga", 0.9995, 0.8336, 0.054], ["Ga", 0.0005, 0.3326, 0.0539], ["N", 0.0, 0.5, 0.0676], ["N", 0.1667, 0.8333, 0.0676], ["N", 0.0, 0.0, 0.0676], ["N", 0.1667, 0.3333, 0.0676], ["N", 0.3333, 0.6667, 0.0676], ["N", 0.3333, 0.1667, 0.0676], ["N", 0.5, 0.5, 0.0676], ["N", 0.6667, 0.8333, 0.0676], ["N", 0.5, 0.0, 0.0676], ["N", 0.6667, 0.3333, 0.0676], ["N", 0.8333, 0.6667, 0.0676], ["N", 0.8333, 0.1667, 0.0676], ["Ga", 0.0, 0.5, 0.1084], ["Ga", 0.1667, 0.8333, 0.1084], ["Ga", 0.0, 0.0, 0.1084], ["Ga", 0.1667, 0.3333, 0.1084], ["Ga", 0.3333, 0.6667, 0.1084], ["Ga", 0.3333, 0.1667, 0.1084], ["Ga", 0.5, 0.5, 0.1084], ["Ga", 0.6667, 0.8333, 0.1084], ["Ga", 0.5, 0.0, 0.1084], ["Ga", 0.6667, 0.3333, 0.1084], ["Ga", 0.8333, 0.6667, 0.1084], ["Ga", 0.8333, 0.1667, 0.1084], ["N", 0.1667, 0.6667, 0.1218], ["N", 0.3333, 1.0, 0.1218], ["N", 0.1667, 0.1667, 0.1218], ["N", 0.3333, 0.5, 0.1218], ["N", 0.5, 0.8333, 0.1218], ["N", 0.5, 0.3333, 0.1218], ["N", 0.6667, 0.6667, 0.1218], ["N", 0.8333, 1.0, 0.1218], ["N", 0.6667, 0.1667, 0.1218], ["N", 0.8333, 0.5, 0.1218], ["N", 0.0, 0.8333, 0.1218], ["N", 1.0, 0.3333, 0.1218], ["Ga", 0.1667, 0.6667, 0.1626], ["Ga", 0.3333, 1.0, 0.1626], ["Ga", 0.1667, 0.1667, 0.1626], ["Ga", 0.3333, 0.5, 0.1626], ["Ga", 0.5, 0.8333, 0.1626], ["Ga", 0.5, 0.3333, 0.1626], ["Ga", 0.6667, 0.6667, 0.1626], ["Ga", 0.8333, 1.0, 0.1626], ["Ga", 0.6667, 0.1667, 0.1626], ["Ga", 0.8333, 0.5, 0.1626], ["Ga", 0.0, 0.8333, 0.1626], ["Ga", 1.0, 0.3333, 0.1626], ["N", 0.0, 0.5, 0.176], ["N", 0.1667, 0.8333, 0.176], ["N", 0.0, 0.0, 0.176], ["N", 0.1667, 0.3333, 0.176], ["N", 0.3333, 0.6667, 0.176], ["N", 0.3333, 0.1667, 0.176], ["N", 0.5, 0.5, 0.176], ["N", 0.6667, 0.8333, 0.176], ["N", 0.5, 0.0, 0.176], ["N", 0.6667, 0.3333, 0.176], ["N", 0.8333, 0.6667, 0.176], ["N", 0.8333, 0.1667, 0.176], ["Ga", 0.0, 0.5, 0.2168], ["Ga", 0.1667, 0.8333, 0.2168], ["Ga", 0.0, 0.0, 0.2168], ["Ga", 0.1667, 0.3333, 0.2168], ["Ga", 0.3333, 0.6667, 0.2168], ["Ga", 0.3333, 0.1667, 0.2168], ["Ga", 0.5, 0.5, 0.2168], ["Ga", 0.6667, 0.8333, 0.2168], ["Ga", 0.5, 0.0, 0.2168], ["Ga", 0.6667, 0.3333, 0.2168], ["Ga", 0.8333, 0.6667, 0.2168], ["Ga", 0.8333, 0.1667, 0.2168], ["N", 0.1667, 0.6667, 0.2302], ["N", 0.3333, 1.0, 0.2302], ["N", 0.1667, 0.1667, 0.2302], ["N", 0.3333, 0.5, 0.2302], ["N", 0.5, 0.8333, 0.2302], ["N", 0.5, 0.3333, 0.2302], ["N", 0.6667, 0.6667, 0.2302], ["N", 0.8333, 1.0, 0.2302], ["N", 0.6667, 0.1667, 0.2302], ["N", 0.8333, 0.5, 0.2302], ["N", 0.0, 0.8333, 0.2302], ["N", 1.0, 0.3333, 0.2302], ["H", 0.3333, 1.0, 0.2515], ["H", 0.1667, 0.1667, 0.2515], ["H", 0.3333, 0.5, 0.2515], ["H", 0.5, 0.8333, 0.2515], ["H", 0.6667, 0.6667, 0.2515], ["H", 0.6667, 0.1667, 0.2515], ["H", 0.8333, 0.5, 0.2515], ["H", 0.0, 0.8333, 0.2515], ["H", 1.0, 0.3333, 0.2515], ["O", 0.8075, 0.3769, 0.7158], ["O", 0.4273, 0.1115, 0.8071], ["Ga", 0.0102, 0.5307, 0.8958], ["Ga", 0.6797, 0.1868, 0.7076], ["O", 0.0393, 0.8617, 0.9232], ["O", 0.3301, 0.5115, 0.6758], ["Hf", 0.9984, 0.5146, 0.6972], ["O", 0.8652, 0.1945, 0.6251], ["Ga", 0.6965, 0.876, 0.7971], ["O", 0.4115, 0.2009, 0.8606], ["O", 0.8912, 0.879, 0.7178], ["Hf", 0.7976, 0.9743, 0.9334], ["O", 0.7387, 0.7874, 0.9145], ["O", 0.3731, 0.3306, 0.712], ["O", 0.852, 0.5171, 0.6655], ["O", 0.973, 0.5156, 0.7604], ["O", 0.5921, 0.0287, 0.8545], ["N", 0.1595, 0.6536, 0.6667], ["O", 0.0613, 0.8044, 0.7789], ["Hf", 0.1986, 0.3402, 0.7032], ["Ga", 0.9825, 0.9037, 0.8446], ["O", 0.4232, 0.8092, 0.9004], ["Ga", 0.503, 0.6637, 0.6887], ["O", 0.6477, 0.0204, 0.7966], ["Ga", 0.4316, 0.6648, 0.7578], ["O", 0.1922, 0.022, 0.7148], ["O", 0.416, 0.2799, 0.7634], ["Hf", 0.1842, 0.7762, 0.7467], ["O", 0.3445, 0.6818, 0.9601], ["O", 0.6512, 0.6516, 0.6699], ["O", 0.678, 0.3177, 0.9605], ["O", 0.2886, 0.153, 0.9616], ["Ga", 0.1675, 0.9856, 0.6397], ["Ga", 0.6569, 0.1493, 0.9479], ["O", 0.1383, 0.5847, 0.8683], ["O", 0.9673, 0.0024, 0.9608], ["O", 0.3949, 0.0276, 0.9087], ["O", 0.2623, 0.6621, 0.764], ["N", 0.543, 0.6611, 0.7272], ["O", 0.2798, 0.2975, 0.8126], ["O", 0.745, 0.0955, 0.7323], ["O", 0.6611, 0.8244, 0.622], ["O", 0.9123, 0.7581, 0.8657], ["O", 0.3552, 0.4735, 0.7631], ["Ga", 0.3653, 0.1505, 0.7012], ["Ga", 0.4662, 0.1465, 0.7639], ["N", 0.3346, 0.1486, 0.6254], ["O", 0.3364, 0.8366, 0.8185], ["Ga", 0.223, 0.5408, 0.6471], ["O", 0.8181, 0.6257, 0.9635], ["O", 0.2014, 0.3675, 0.9605], ["Ga", 0.867, 0.7417, 0.9018], ["O", 0.0846, 0.0806, 0.769], ["Hf", 0.6563, 0.483, 0.652], ["Ga", 0.3159, 0.824, 0.6811], ["Ga", 0.674, 0.4635, 0.9383], ["O", 0.1904, 0.2224, 0.6676], ["Ga", 0.3066, 0.1617, 0.8306], ["Hf", 0.004, 0.6811, 0.9455], ["O", 0.3237, 0.8239, 0.7181], ["Ga", 0.0207, 0.6719, 0.6442], ["O", 0.3506, 0.0083, 0.6706], ["Ga", 0.3109, 0.6316, 0.8834], ["O", 0.5095, 0.1571, 0.7228], ["O", 0.1609, 0.6741, 0.9215], ["O", 0.1898, 0.8397, 0.964], ["O", 0.1837, 0.4901, 0.8053], ["Ga", 0.7449, 0.1555, 0.7696], ["Ga", 0.1161, 0.049, 0.9358], ["Hf", 0.3365, 0.8573, 0.9356], ["Ga", 0.036, 0.87, 0.7017], ["O", 0.8161, 0.6727, 0.6257], ["O", 0.9884, 0.3548, 0.6692], ["Ga", 0.3533, 0.3314, 0.942], ["N", 0.5143, 0.4981, 0.9574], ["O", 0.8004, 0.1291, 0.9628], ["Ga", 0.5005, 0.1436, 0.6467], ["Ga", 0.3334, 0.3109, 0.6412], ["O", 0.934, 0.2361, 0.7711], ["Ga", 0.7373, 0.7449, 0.7384], ["O", 0.6771, 0.3341, 0.6246], ["O", 0.5069, 0.7308, 0.7939], ["O", 0.1113, 0.2699, 0.8593], ["O", 0.3235, 0.959, 0.7657], ["O", 0.8343, 0.9649, 0.6651], ["Hf", 0.103, 0.44, 0.7642], ["Ga", 0.3825, 0.1915, 0.8971], ["Hf", 0.9785, 0.1512, 0.6558], ["O", 0.1978, 0.3748, 0.6256], ["Ga", 0.5101, 0.0154, 0.8222], ["O", 0.9851, 0.5051, 0.6224], ["N", 0.2292, 0.2092, 0.9127], ["Ga", 0.5161, 0.8431, 0.6358], ["O", 0.5113, 0.9999, 0.6234], ["O", 0.356, 0.68, 0.6222], ["N", 0.8046, 0.886, 0.766], ["O", 0.499, 0.4646, 0.6246], ["O", 0.1395, 0.284, 0.7444], ["O", 0.0001, 0.1665, 0.7009], ["Ga", 0.2468, 0.2607, 0.7742], ["Ga", 0.4978, 0.6513, 0.9426], ["Ga", 0.9769, 0.9146, 0.7872], ["O", 0.5173, 0.3385, 0.9176], ["O", 0.6342, 0.8186, 0.9606], ["O", 0.0266, 0.0308, 0.6249], ["O", 0.4898, 0.0007, 0.9626], ["N", 0.1415, 0.9882, 0.8229], ["O", 0.6702, 0.0594, 0.9161], ["Ga", 0.4889, 0.4495, 0.7413], ["O", 0.0326, 0.523, 0.9633], ["Ga", 0.8386, 0.3341, 0.6443], ["O", 0.3475, 0.5518, 0.9153], ["Ga", 0.1765, 0.5034, 0.9413], ["Hf", 0.9423, 0.0844, 0.7399], ["Ga", 0.3376, 0.6699, 0.8156], ["Ga", 0.5303, 0.9967, 0.8891], ["Ga", 0.2195, 0.4003, 0.8353], ["O", 0.8548, 0.8995, 0.8186], ["O", 0.3618, 0.586, 0.8478], ["O", 0.0519, 0.3922, 0.9121], ["O", 0.6743, 0.1909, 0.6686], ["Ga", 0.7862, 0.4428, 0.7506], ["O", 0.1308, 0.4776, 0.7195], ["O", 0.9478, 0.0793, 0.9071], ["Ga", 0.23, 0.9101, 0.8016], ["O", 0.6682, 0.2697, 0.7695], ["O", 0.6915, 0.543, 0.7458], ["O", 0.0297, 0.7026, 0.7152], ["Ga", 0.7886, 0.806, 0.647], ["O", 0.0249, 0.8431, 0.6635], ["O", 0.4968, 0.305, 0.6681], ["N", 0.8637, 0.5635, 0.9126], ["O", 0.4837, 0.8117, 0.6732], ["Ga", 0.0917, 0.2536, 0.8968], ["O", 0.145, 0.8252, 0.6208]]}, "structure_after_r2scan": {"lattice_angstrom": [[9.567, 5.524, 0.0], [-9.567, 5.524, 0.0], [0.0, 0.0, 47.911]], "sites_fractional": [["Ga", 0.0003, 0.502, 0.5852], ["Ga", 0.1653, 0.8313, 0.5833], ["Ga", 0.0047, 0.0071, 0.5859], ["Ga", 0.1683, 0.3384, 0.5858], ["Ga", 0.3319, 0.6653, 0.5845], ["Ga", 0.335, 0.1638, 0.5864], ["Ga", 0.4998, 0.4968, 0.5864], ["Ga", 0.6649, 0.832, 0.5838], ["Ga", 0.5003, 0.0021, 0.5849], ["Ga", 0.669, 0.3355, 0.5858], ["Ga", 0.8317, 0.6705, 0.5866], ["Ga", 0.8364, 0.1701, 0.5871], ["N", 0.1664, 0.6655, 0.5713], ["N", 0.3335, 0.9986, 0.5715], ["N", 0.1711, 0.1722, 0.5723], ["N", 0.3372, 0.5015, 0.5721], ["N", 0.4992, 0.8347, 0.5719], ["N", 0.5014, 0.3316, 0.5724], ["N", 0.6643, 0.6643, 0.5723], ["N", 0.8342, 0.0021, 0.5733], ["N", 0.6698, 0.1689, 0.5729], ["N", 0.8337, 0.5047, 0.5728], ["N", 0.9971, 0.8361, 0.5723], ["N", 0.0009, 0.3353, 0.5722], ["Ga", 0.1665, 0.6662, 0.5309], ["Ga", 0.3336, 0.0005, 0.5311], ["Ga", 0.1677, 0.1678, 0.5317], ["Ga", 0.3341, 0.4998, 0.5315], ["Ga", 0.4995, 0.8336, 0.5312], ["Ga", 0.5, 0.3329, 0.5317], ["Ga", 0.6662, 0.6654, 0.5315], ["Ga", 0.8341, 0.0011, 0.5319], ["Ga", 0.6676, 0.1673, 0.5318], ["Ga", 0.8333, 0.5009, 0.5318], ["Ga", 0.9987, 0.8336, 0.5315], ["Ga", 0.0004, 0.3335, 0.5316], ["N", 0.0, 0.5, 0.518], ["N", 0.1667, 0.8333, 0.518], ["N", 0.0, 0.0, 0.518], ["N", 0.1667, 0.3333, 0.518], ["N", 0.3333, 0.6667, 0.518], ["N", 0.3333, 0.1667, 0.518], ["N", 0.5, 0.5, 0.518], ["N", 0.6667, 0.8333, 0.518], ["N", 0.5, 0.0, 0.518], ["N", 0.6667, 0.3333, 0.518], ["N", 0.8333, 0.6667, 0.518], ["N", 0.8333, 0.1667, 0.518], ["Ga", 0.0, 0.5, 0.4772], ["Ga", 0.1667, 0.8333, 0.4772], ["Ga", 0.0, 0.0, 0.4772], ["Ga", 0.1667, 0.3333, 0.4772], ["Ga", 0.3333, 0.6667, 0.4772], ["Ga", 0.3333, 0.1667, 0.4772], ["Ga", 0.5, 0.5, 0.4772], ["Ga", 0.6667, 0.8333, 0.4772], ["Ga", 0.5, 0.0, 0.4772], ["Ga", 0.6667, 0.3333, 0.4772], ["Ga", 0.8333, 0.6667, 0.4772], ["Ga", 0.8333, 0.1667, 0.4772], ["N", 0.1667, 0.6667, 0.4638], ["N", 0.3333, 1.0, 0.4638], ["N", 0.1667, 0.1667, 0.4638], ["N", 0.3333, 0.5, 0.4638], ["N", 0.5, 0.8333, 0.4638], ["N", 0.5, 0.3333, 0.4638], ["N", 0.6667, 0.6667, 0.4638], ["N", 0.8333, 1.0, 0.4638], ["N", 0.6667, 0.1667, 0.4638], ["N", 0.8333, 0.5, 0.4638], ["N", 0.0, 0.8333, 0.4638], ["N", 1.0, 0.3333, 0.4638], ["Ga", 0.1667, 0.6667, 0.423], ["Ga", 0.3333, 1.0, 0.423], ["Ga", 0.1667, 0.1667, 0.423], ["Ga", 0.3333, 0.5, 0.423], ["Ga", 0.5, 0.8333, 0.423], ["Ga", 0.5, 0.3333, 0.423], ["Ga", 0.6667, 0.6667, 0.423], ["Ga", 0.8333, 1.0, 0.423], ["Ga", 0.6667, 0.1667, 0.423], ["Ga", 0.8333, 0.5, 0.423], ["Ga", 0.0, 0.8333, 0.423], ["Ga", 1.0, 0.3333, 0.423], ["N", 0.0, 0.5, 0.4096], ["N", 0.1667, 0.8333, 0.4096], ["N", 0.0, 0.0, 0.4096], ["N", 0.1667, 0.3333, 0.4096], ["N", 0.3333, 0.6667, 0.4096], ["N", 0.3333, 0.1667, 0.4096], ["N", 0.5, 0.5, 0.4096], ["N", 0.6667, 0.8333, 0.4096], ["N", 0.5, 0.0, 0.4096], ["N", 0.6667, 0.3333, 0.4096], ["N", 0.8333, 0.6667, 0.4096], ["N", 0.8333, 0.1667, 0.4096], ["Ga", 0.0, 0.5, 0.3688], ["Ga", 0.1667, 0.8333, 0.3688], ["Ga", 0.0, 0.0, 0.3688], ["Ga", 0.1667, 0.3333, 0.3688], ["Ga", 0.3333, 0.6667, 0.3688], ["Ga", 0.3333, 0.1667, 0.3688], ["Ga", 0.5, 0.5, 0.3688], ["Ga", 0.6667, 0.8333, 0.3688], ["Ga", 0.5, 0.0, 0.3688], ["Ga", 0.6667, 0.3333, 0.3688], ["Ga", 0.8333, 0.6667, 0.3688], ["Ga", 0.8333, 0.1667, 0.3688], ["N", 0.1667, 0.6667, 0.3554], ["N", 0.3333, 1.0, 0.3554], ["N", 0.1667, 0.1667, 0.3554], ["N", 0.3333, 0.5, 0.3554], ["N", 0.5, 0.8333, 0.3554], ["N", 0.5, 0.3333, 0.3554], ["N", 0.6667, 0.6667, 0.3554], ["N", 0.8333, 1.0, 0.3554], ["N", 0.6667, 0.1667, 0.3554], ["N", 0.8333, 0.5, 0.3554], ["N", 0.0, 0.8333, 0.3554], ["N", 1.0, 0.3333, 0.3554], ["H", 0.3333, 1.0, 0.3341], ["H", 0.1667, 0.1667, 0.3341], ["H", 0.3333, 0.5, 0.3341], ["H", 0.5, 0.8333, 0.3341], ["H", 0.6667, 0.6667, 0.3341], ["H", 0.6667, 0.1667, 0.3341], ["H", 0.8333, 0.5, 0.3341], ["H", 0.0, 0.8333, 0.3341], ["H", 1.0, 0.3333, 0.3341], ["Ga", 0.002, 0.498, 0.0008], ["Ga", 0.1713, 0.8356, 0.0022], ["Ga", 0.9953, 0.0003, 0.9995], ["Ga", 0.1717, 0.3357, 0.9986], ["Ga", 0.3336, 0.6684, 0.9995], ["Ga", 0.3273, 0.1629, 0.9993], ["Ga", 0.5042, 0.5014, 0.9968], ["Ga", 0.6604, 0.8297, 0.9994], ["Ga", 0.4975, 0.9984, 0.0016], ["Ga", 0.6679, 0.3311, 0.0002], ["Ga", 0.8285, 0.6614, 0.0016], ["Ga", 0.8325, 0.1618, 0.0005], ["N", 0.1679, 0.6668, 0.0144], ["N", 0.334, 0.0027, 0.0144], ["N", 0.1624, 0.166, 0.0133], ["N", 0.3383, 0.5032, 0.0126], ["N", 0.4978, 0.8328, 0.0139], ["N", 0.4991, 0.3315, 0.0119], ["N", 0.6649, 0.666, 0.0133], ["N", 0.8281, 0.9942, 0.0137], ["N", 0.6665, 0.165, 0.0136], ["N", 0.8337, 0.4959, 0.0141], ["N", 0.9993, 0.8331, 0.0125], ["N", 0.001, 0.3299, 0.0125], ["Ga", 0.1674, 0.6666, 0.0545], ["Ga", 0.3338, 0.0012, 0.0547], ["Ga", 0.166, 0.167, 0.0538], ["Ga", 0.3346, 0.5007, 0.0533], ["Ga", 0.4996, 0.8328, 0.0543], ["Ga", 0.4997, 0.3336, 0.0532], ["Ga", 0.6654, 0.6662, 0.0539], ["Ga", 0.8324, 0.9988, 0.0541], ["Ga", 0.6668, 0.1668, 0.0543], ["Ga", 0.8334, 0.4991, 0.0545], ["Ga", 0.9997, 0.8338, 0.0539], ["Ga", 0.0007, 0.3327, 0.0537], ["N", 0.0, 0.5, 0.0676], ["N", 0.1667, 0.8333, 0.0676], ["N", 0.0, 0.0, 0.0676], ["N", 0.1667, 0.3333, 0.0676], ["N", 0.3333, 0.6667, 0.0676], ["N", 0.3333, 0.1667, 0.0676], ["N", 0.5, 0.5, 0.0676], ["N", 0.6667, 0.8333, 0.0676], ["N", 0.5, 0.0, 0.0676], ["N", 0.6667, 0.3333, 0.0676], ["N", 0.8333, 0.6667, 0.0676], ["N", 0.8333, 0.1667, 0.0676], ["Ga", 0.0, 0.5, 0.1084], ["Ga", 0.1667, 0.8333, 0.1084], ["Ga", 0.0, 0.0, 0.1084], ["Ga", 0.1667, 0.3333, 0.1084], ["Ga", 0.3333, 0.6667, 0.1084], ["Ga", 0.3333, 0.1667, 0.1084], ["Ga", 0.5, 0.5, 0.1084], ["Ga", 0.6667, 0.8333, 0.1084], ["Ga", 0.5, 0.0, 0.1084], ["Ga", 0.6667, 0.3333, 0.1084], ["Ga", 0.8333, 0.6667, 0.1084], ["Ga", 0.8333, 0.1667, 0.1084], ["N", 0.1667, 0.6667, 0.1218], ["N", 0.3333, 1.0, 0.1218], ["N", 0.1667, 0.1667, 0.1218], ["N", 0.3333, 0.5, 0.1218], ["N", 0.5, 0.8333, 0.1218], ["N", 0.5, 0.3333, 0.1218], ["N", 0.6667, 0.6667, 0.1218], ["N", 0.8333, 1.0, 0.1218], ["N", 0.6667, 0.1667, 0.1218], ["N", 0.8333, 0.5, 0.1218], ["N", 0.0, 0.8333, 0.1218], ["N", 1.0, 0.3333, 0.1218], ["Ga", 0.1667, 0.6667, 0.1626], ["Ga", 0.3333, 1.0, 0.1626], ["Ga", 0.1667, 0.1667, 0.1626], ["Ga", 0.3333, 0.5, 0.1626], ["Ga", 0.5, 0.8333, 0.1626], ["Ga", 0.5, 0.3333, 0.1626], ["Ga", 0.6667, 0.6667, 0.1626], ["Ga", 0.8333, 1.0, 0.1626], ["Ga", 0.6667, 0.1667, 0.1626], ["Ga", 0.8333, 0.5, 0.1626], ["Ga", 0.0, 0.8333, 0.1626], ["Ga", 1.0, 0.3333, 0.1626], ["N", 0.0, 0.5, 0.176], ["N", 0.1667, 0.8333, 0.176], ["N", 0.0, 0.0, 0.176], ["N", 0.1667, 0.3333, 0.176], ["N", 0.3333, 0.6667, 0.176], ["N", 0.3333, 0.1667, 0.176], ["N", 0.5, 0.5, 0.176], ["N", 0.6667, 0.8333, 0.176], ["N", 0.5, 0.0, 0.176], ["N", 0.6667, 0.3333, 0.176], ["N", 0.8333, 0.6667, 0.176], ["N", 0.8333, 0.1667, 0.176], ["Ga", 0.0, 0.5, 0.2168], ["Ga", 0.1667, 0.8333, 0.2168], ["Ga", 0.0, 0.0, 0.2168], ["Ga", 0.1667, 0.3333, 0.2168], ["Ga", 0.3333, 0.6667, 0.2168], ["Ga", 0.3333, 0.1667, 0.2168], ["Ga", 0.5, 0.5, 0.2168], ["Ga", 0.6667, 0.8333, 0.2168], ["Ga", 0.5, 0.0, 0.2168], ["Ga", 0.6667, 0.3333, 0.2168], ["Ga", 0.8333, 0.6667, 0.2168], ["Ga", 0.8333, 0.1667, 0.2168], ["N", 0.1667, 0.6667, 0.2302], ["N", 0.3333, 1.0, 0.2302], ["N", 0.1667, 0.1667, 0.2302], ["N", 0.3333, 0.5, 0.2302], ["N", 0.5, 0.8333, 0.2302], ["N", 0.5, 0.3333, 0.2302], ["N", 0.6667, 0.6667, 0.2302], ["N", 0.8333, 1.0, 0.2302], ["N", 0.6667, 0.1667, 0.2302], ["N", 0.8333, 0.5, 0.2302], ["N", 0.0, 0.8333, 0.2302], ["N", 1.0, 0.3333, 0.2302], ["H", 0.3333, 1.0, 0.2515], ["H", 0.1667, 0.1667, 0.2515], ["H", 0.3333, 0.5, 0.2515], ["H", 0.5, 0.8333, 0.2515], ["H", 0.6667, 0.6667, 0.2515], ["H", 0.6667, 0.1667, 0.2515], ["H", 0.8333, 0.5, 0.2515], ["H", 0.0, 0.8333, 0.2515], ["H", 1.0, 0.3333, 0.2515], ["O", 0.8022, 0.3776, 0.7151], ["O", 0.4363, 0.1224, 0.8069], ["Ga", 0.015, 0.5295, 0.8964], ["Ga", 0.6766, 0.1871, 0.7082], ["O", 0.027, 0.8575, 0.9232], ["O", 0.317, 0.5045, 0.6745], ["Hf", 0.0009, 0.5252, 0.7013], ["O", 0.864, 0.1962, 0.6256], ["Ga", 0.6911, 0.8773, 0.7968], ["O", 0.4235, 0.2186, 0.8606], ["O", 0.8876, 0.8806, 0.7176], ["Hf", 0.7986, 0.9782, 0.9343], ["O", 0.7186, 0.7696, 0.9159], ["O", 0.3732, 0.3379, 0.711], ["O", 0.8546, 0.5175, 0.6659], ["O", 0.9824, 0.5272, 0.7543], ["O", 0.5887, 0.0268, 0.854], ["N", 0.1551, 0.6586, 0.6697], ["O", 0.0474, 0.7959, 0.7816], ["Hf", 0.1909, 0.3341, 0.7022], ["Ga", 0.9812, 0.9126, 0.8442], ["O", 0.4242, 0.8085, 0.9], ["Ga", 0.4866, 0.6517, 0.6885], ["O", 0.6476, 0.0244, 0.7963], ["Ga", 0.4263, 0.6689, 0.7577], ["O", 0.1905, 0.0421, 0.7137], ["O", 0.4079, 0.2808, 0.7629], ["Hf", 0.1742, 0.7739, 0.749], ["O", 0.3342, 0.6854, 0.9605], ["O", 0.639, 0.641, 0.6708], ["O", 0.6823, 0.3167, 0.9608], ["O", 0.2895, 0.1534, 0.9618], ["Ga", 0.1669, 0.988, 0.6397], ["Ga", 0.6539, 0.1472, 0.9475], ["O", 0.1417, 0.5812, 0.8686], ["O", 0.9684, 0.006, 0.961], ["O", 0.3959, 0.0268, 0.9083], ["O", 0.2585, 0.6655, 0.7663], ["N", 0.5328, 0.6569, 0.7271], ["O", 0.2734, 0.2944, 0.8118], ["O", 0.7454, 0.0999, 0.7332], ["O", 0.6391, 0.8109, 0.6222], ["O", 0.89, 0.77, 0.8657], ["O", 0.3365, 0.4743, 0.7621], ["Ga", 0.3702, 0.1591, 0.7015], ["Ga", 0.4631, 0.1502, 0.7653], ["N", 0.3359, 0.1502, 0.6262], ["O", 0.3334, 0.8391, 0.8182], ["Ga", 0.1891, 0.527, 0.6481], ["O", 0.8217, 0.626, 0.9639], ["O", 0.2087, 0.3688, 0.9608], ["Ga", 0.8601, 0.7356, 0.9018], ["O", 0.069, 0.0689, 0.7695], ["Hf", 0.6534, 0.4758, 0.6529], ["Ga", 0.3139, 0.8252, 0.6836], ["Ga", 0.6779, 0.4585, 0.9378], ["O", 0.1859, 0.2169, 0.6669], ["Ga", 0.313, 0.1695, 0.8313], ["Hf", 0.0052, 0.6809, 0.9456], ["O", 0.3157, 0.8193, 0.7207], ["Ga", 0.0248, 0.6789, 0.6464], ["O", 0.357, 0.0098, 0.6726], ["Ga", 0.3167, 0.6301, 0.883], ["O", 0.5075, 0.156, 0.7243], ["O", 0.1589, 0.6784, 0.9205], ["O", 0.1874, 0.843, 0.9633], ["O", 0.1753, 0.4885, 0.8057], ["Ga", 0.7477, 0.1647, 0.7705], ["Ga", 0.1163, 0.0473, 0.9357], ["Hf", 0.3375, 0.8509, 0.9358], ["Ga", 0.0398, 0.882, 0.7018], ["O", 0.8083, 0.6702, 0.6262], ["O", 0.0072, 0.3678, 0.6684], ["Ga", 0.3584, 0.3308, 0.9419], ["N", 0.5235, 0.4976, 0.9567], ["O", 0.7988, 0.1273, 0.9626], ["Ga", 0.5005, 0.1405, 0.6481], ["Ga", 0.3213, 0.3107, 0.6395], ["O", 0.9361, 0.2457, 0.7715], ["Ga", 0.7287, 0.7412, 0.7369], ["O", 0.6823, 0.3372, 0.625], ["O", 0.5028, 0.7319, 0.7937], ["O", 0.1148, 0.27, 0.8597], ["O", 0.3063, 0.9634, 0.7668], ["O", 0.8301, 0.9566, 0.6634], ["Hf", 0.1104, 0.4384, 0.7635], ["Ga", 0.3843, 0.1892, 0.8967], ["Hf", 0.9744, 0.1442, 0.6549], ["O", 0.1889, 0.3643, 0.6245], ["Ga", 0.5077, 0.0162, 0.8217], ["O", 0.0009, 0.5094, 0.6237], ["N", 0.2306, 0.207, 0.9127], ["Ga", 0.4941, 0.8308, 0.6364], ["O", 0.5056, 0.9962, 0.624], ["O", 0.3343, 0.6711, 0.6231], ["N", 0.7916, 0.8799, 0.7648], ["O", 0.4963, 0.4595, 0.6252], ["O", 0.1327, 0.2726, 0.7435], ["O", 0.9892, 0.1618, 0.6996], ["Ga", 0.2325, 0.2434, 0.7741], ["Ga", 0.5419, 0.6572, 0.9366], ["Ga", 0.9547, 0.8985, 0.7855], ["O", 0.5192, 0.3317, 0.9181], ["O", 0.6372, 0.8201, 0.9608], ["O", 0.0312, 0.0369, 0.6243], ["O", 0.4894, 0.9998, 0.9626], ["N", 0.1507, 0.994, 0.8269], ["O", 0.6701, 0.0586, 0.9159], ["Ga", 0.4774, 0.4508, 0.7414], ["O", 0.0351, 0.5241, 0.963], ["Ga", 0.8439, 0.3385, 0.6461], ["O", 0.364, 0.5591, 0.9153], ["Ga", 0.1912, 0.5092, 0.9419], ["Hf", 0.9332, 0.0796, 0.7387], ["Ga", 0.3307, 0.6698, 0.815], ["Ga", 0.5284, 0.9952, 0.8887], ["Ga", 0.2166, 0.4002, 0.8349], ["O", 0.8512, 0.901, 0.8176], ["O", 0.3619, 0.5862, 0.8468], ["O", 0.0637, 0.3962, 0.9131], ["O", 0.6809, 0.1905, 0.6692], ["Ga", 0.785, 0.4476, 0.75], ["O", 0.1351, 0.4766, 0.7193], ["O", 0.9458, 0.0769, 0.9072], ["Ga", 0.2194, 0.9096, 0.8033], ["O", 0.6713, 0.2789, 0.7697], ["O", 0.6861, 0.5441, 0.7452], ["O", 0.0283, 0.7152, 0.7162], ["Ga", 0.7633, 0.7915, 0.6469], ["O", 0.0325, 0.8495, 0.6641], ["O", 0.5049, 0.2993, 0.6701], ["N", 0.8622, 0.561, 0.9124], ["O", 0.4764, 0.8068, 0.6742], ["Ga", 0.0941, 0.252, 0.8971], ["O", 0.1436, 0.826, 0.6211]]}, "definitions": "The barrier for holes is the channel's valence edge less the insulator's, and that for electrons is the insulator's conduction edge less the channel's. By our own rule, the glass's valence edge passes over one filled level for every 20 anions, which in oxides usually puts it 0.2 to 0.7 eV under the highest, and with nitrogen can put it further. Its conduction edge passes over up to as many empty levels that are spread over fewer than ten atoms.", "run_times": ["r²SCAN and HSE06 on the channel's crystal (4 atoms): 11 s on 16 vCPUs (Intel Xeon).", "melt, quench and vibrations of the glass with PET-MAD, 6 runs (116 atoms): 2,248 to 2,426 s each on 4 vCPUs (AMD EPYC).", "r²SCAN relaxation of the glass in the DFT code, 6 runs (116 atoms): 146 to 1,427 s each on 16 vCPUs (AMD EPYC, Intel Xeon).", "levels of the glass in the DFT code, once with HSE06 and twice with dielectric-dependent PBE0, 6 runs (116 atoms): 472 to 779 s each on 16 vCPUs (AMD EPYC, Intel Xeon).", "melt and quench of the insulator on the channel with PET-MAD, 10 runs (303 atoms): 1,149 to 3,155 s each on 16 vCPUs (AMD EPYC, Intel Xeon).", "r²SCAN relaxation of the stack in the DFT code, 10 runs (393 atoms): 376 to 1,009 s each on 16 vCPUs (AMD EPYC, Intel Xeon)."]}